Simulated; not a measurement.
{"formula": "ScAl7N8", "space_group": "Cm", "property": "a dopant's or impurity's charge states, levels and formation energy", "of": {"defect": "Sr on Al's site", "site": ["Al", "2a", 0.5068, 0, 0.0055]}, "series": ["Guests on Al's site in ScAl7N8 (Cm)", "Sr on Al's site in different crystals"], "results": {"r²SCAN": {"method": {"name": "r²SCAN supercell at one k-point, searched from several starting structures in PBEsol, corrected for its size, and set against HSE06's band edges, with the energies of the states that are stable or nearly so from a larger supercell of 128 atoms", "program": "VASP 6.6.1 for the supercells and the alignment of the band edges, and our DFT code for the host's permittivities, gap in HSE06 and competing phases, with our own scripts for the search, the relaxations and the size correction", "known_error": "As it's run here, 23 levels of single acceptors were 0.20 eV from measured ones on average, or 48% of their mean depth, and mostly too deep. It gave no value for 1 more, which may be the harder ones. The tests of the method as it's run here weren't blind: the calculation, and our rules for which values count, were refined after results on those cases had been seen, though nothing was fitted to them. With earlier builds and no larger supercell, a blind test missed our pass mark on 15 acceptors, whose depths were 0.20 eV from measured ones on average (75% of the mean depth), and mostly too large. Localised holes have come out as much as 0.8 eV too deep, which for Zn in Ga₂O₃ was 108% of the measured depth. Formation energies were checked only for 8 interstitial 3d metals in Si, and were 0.43 eV (16%) from measured ones on average, and mostly too low.", "formation_energies": "They are VASP's, all lowered by 0.04 eV, which is our DFT code's difference from it on single points at a charge of −1, each with its own elements. That is because VASP's PAW files here are lighter."}, "values": {"host_band_gap_in_HSE06_eV": 5.35, "stable_charges": [0, -1], "further_charges_may_be_stable": true, "transition_levels": [{"charges": "0/-1", "rests_on": "the carrier's orbital in the distorted cell without it, which avoids self-interaction", "above_valence_band_eV": 1.6, "below_conduction_band_eV": 3.75, "kind": "hole localised at the defect"}], "formation_energy_with_fermi_level_at_valence_band_top_eV": {"0": 3.48, "-1": 5.08}, "growth_for_these_energies": {"favours_the_defect": "most", "chemical_potentials_from_elements_at_0_K_eV": {"Sr": -0.75, "Al": -2.23}, "in_equilibrium_with": ["the phases into which the crystal would decompose, in its place", "N₂ gas at 1000 K and 1 bar", "solid Sr₃Al₃N₅ from the Materials Project", "solid AlN from the Materials Project"]}, "unpaired_electrons": {"0": 1, "-1": 0}, "capture_of_a_carrier": {"charge_before": 0, "captures": "electron", "zero_phonon_line_eV": 3.74, "relaxation_energy_eV": 0.69, "mean_phonon_energy_meV": 73, "huang_rhys_factor": 9.5, "classical_barrier_to_nonradiative_capture_eV": 3.37, "emission_peak_if_radiative_eV": 3.05, "emission_width_at_300_K_eV": 0.56}}, "bader_charges": {"method": "Bader's partition of r²SCAN's density in our DFT code, on VASP's structures and spins, in units of e. They are usually much smaller than formal charges.", "by_the_cell's_charge": {"+2": {"guest": 1.46, "atom_that_it_replaces": 2.5, "nearest_neighbours": [{"element": "N", "count": 4, "mean_charge": -1.94, "in_the_perfect_crystal": -2.42}]}, "+1": {"guest": 1.43, "atom_that_it_replaces": 2.5, "nearest_neighbours": [{"element": "N", "count": 4, "mean_charge": -2.03, "in_the_perfect_crystal": -2.42}]}, "−1": {"guest": 1.4, "atom_that_it_replaces": 2.5, "nearest_neighbours": [{"element": "N", "count": 4, "mean_charge": -2.29, "in_the_perfect_crystal": -2.42}]}}}, "second_code": {"method": "Our DFT code repeated the stable states in r²SCAN as single points on VASP's structures and spins, with its own PAW files and its own energies of the elements. It then searched each for a lower electronic state, with the spin free and the atoms held. The structures, the band edges, any change in a larger supercell and any hydrogen-like estimate are taken from the first calculation, so those aren't checked. For a localised carrier only the closed shell at its structure was repeated, since its energy is taken from that.", "levels_above_valence_band": {"(0/−1)": {"VASP_eV": 1.6, "dft_eV": 1.58, "difference_as_percent_of_the_gap": -0.3}}, "formation_energy_from_the_elements_in_mid_gap": {"VASP_eV": 3.93, "dft_eV": 3.89, "difference_as_percent": -1.1}, "search_by_charge": {"+2": "It found no state more than 0.05 eV lower.", "+1": "It found no state more than 0.05 eV lower.", "−1": "It found no state more than 0.05 eV lower."}}}, "HSE06": {"method": {"name": "HSE06 supercell at one k-point, with the atoms relaxed from where r²SCAN left them after a search in PBEsol, and corrected for its size, with r²SCAN's changes of energy in a larger supercell of 128 atoms", "program": "Our DFT code, after the semilocal runs in VASP 6.6.1, with our own scripts for the search, the relaxations and the size correction", "known_error": "As it's run here, 22 levels of single acceptors were 0.12 eV from measured ones on average, or 29% of their mean depth. It gave no value for 2 more, which may be the harder ones. The tests of the method as it's run here weren't blind: the calculation, and our rules for which values count, were refined after results on those cases had been seen, though nothing was fitted to them. It usually binds a localised hole less deeply than the study in r²SCAN does."}, "values": {"host_band_gap_eV": 5.35, "stable_charges": null, "transition_levels": [{"charges": "+3/+1", "above_valence_band_eV": null, "below_conduction_band_eV": null}, {"charges": "+1/0", "above_valence_band_eV": null, "below_conduction_band_eV": null}, {"charges": "0/-1", "above_valence_band_eV": 1.29, "below_conduction_band_eV": 4.06}], "capture_of_a_carrier": {"charge_before": 0, "captures": "electron", "zero_phonon_line_eV": 4.06, "relaxation_energy_eV": 0.73, "mean_phonon_energy_meV": 73, "huang_rhys_factor": 10.1, "classical_barrier_to_nonradiative_capture_eV": 3.76, "emission_peak_if_radiative_eV": 3.32, "emission_width_at_300_K_eV": 0.58}}}, "DD-RSH-CAM": {"method": {"name": "DD-RSH-CAM supercell at one k-point, with the atoms relaxed from where r²SCAN left them after a search in PBEsol, and corrected for its size, with r²SCAN's changes of energy in a larger supercell of 128 atoms", "program": "Our DFT code, after the semilocal runs in VASP 6.6.1, with our own scripts for the search, the relaxations and the size correction", "known_error": "As it's run here, 20 levels of single acceptors were 0.53 eV from measured ones on average, or 122% of their mean depth, and mostly too deep. We count that as a miss. It gave no value for 4 more, which may be the harder ones. The tests of the method as it's run here weren't blind: the calculation, and our rules for which values count, were refined after results on those cases had been seen, though nothing was fitted to them. Localised holes have come out over 1 eV too deep, which for Li in MgO is over 150% of the measured depth."}, "values": {"host_band_gap_eV": 6.0, "stable_charges": null, "transition_levels": [{"charges": "+3/+2", "above_valence_band_eV": null, "below_conduction_band_eV": null}, {"charges": "+2/+1", "above_valence_band_eV": null, "below_conduction_band_eV": null}, {"charges": "+1/0", "above_valence_band_eV": null, "below_conduction_band_eV": null}, {"charges": "0/-1", "above_valence_band_eV": 1.9, "below_conduction_band_eV": 4.1}], "capture_of_a_carrier": {"charge_before": 0, "captures": "electron", "zero_phonon_line_eV": 4.1, "relaxation_energy_eV": 0.82, "mean_phonon_energy_meV": 73, "huang_rhys_factor": 11.2, "classical_barrier_to_nonradiative_capture_eV": 3.31, "emission_peak_if_radiative_eV": 3.28, "emission_width_at_300_K_eV": 0.61}}}}, "formation_energy_from_the_elements_in_mid_gap": {"about": "The guest comes from its element at 0 K, and any atom that it replaces returns to its own, so no compound limits their chemical potentials. The Fermi level is in the middle of HSE06's gap, and each method has its own lowest charge there. The elements have r²SCAN's structures and magnetic orders in each method, but for weak moments and moves worth under 0.05 eV, and any change that r²SCAN found in a larger supercell is added in each. Unless it's noted otherwise, the r²SCAN and rev-vdW-DF2 values are VASP's, shifted by our DFT code's difference from it on single points in r²SCAN. The HSE06 value comes from the same code and supercells as its levels, with no dispersion forces. The rev-vdW-DF2 value comes from single points in VASP on r²SCAN's structures and spins, at each charge within 0.5 eV of the lowest in r²SCAN. HSE06's and rev-vdW-DF2's formation energies haven't been checked against measurements.", "r²SCAN": {"program": "VASP, shifted towards our DFT code", "charge": -1, "energy_eV": 3.89}, "HSE06": {"program": "our DFT code", "charge": -1, "energy_eV": 3.91, "by_charge_with_fermi_level_at_valence_band_top_eV": {"0": 5.3, "−1": 6.59}}, "rev-vdW-DF2": {"program": "VASP, shifted towards our DFT code", "charge": -1, "energy_eV": 3.74}, "agreement": {"on_the_sign": "they agree", "spread_eV": 0.17, "spread_as_percent_of_the_mean_size": 4}}, "explaining_quantities": {"about": "These are for the first supercell, and the charges that came out stable, except those whose energy is only an estimate. Each functional relaxes from the last one's structure, and stops once it's predicted to gain under 8 meV more (16 in r²SCAN, after its first step), so distances may be a few hundredths of an Å off its own minimum, or still the last one's. One k-point can split bonds that should be equal, by as much as 6% for a soft centre in a narrow gap, and so a splitting of that size doesn't show a real distortion. A guest's move off its site may be false too. Orbitals are Kohn–Sham ones at the supercell's one k-point, which misses the band edges, and count from that functional's own valence-band top with no correction for the cell's charge, so they aren't transition levels. The nearest atoms needn't all be bonded.", "host_band_edges_on_r²SCAN's_structure_with_the_mean_potentials_aligned": {"r²SCAN": {"valence_band_top_eV": 0.0, "conduction_band_bottom_eV": 4.67}, "HSE06": {"valence_band_top_eV": -0.62, "conduction_band_bottom_eV": 4.72}}, "host_static_permittivity_in_r²SCAN_principal_values": [8.4, 8.5, 10.1], "r²SCAN": {"moments_and_shares": "within VASP's atomic spheres", "nearest_atoms_of_the_replaced_atom_Å": {"N": [1.87, 1.87, 1.93, 1.95]}, "by_charge": {"+2": {"is_settled": false, "nearest_atoms_Å": {"N": [2.29, 2.29, 2.39, 2.42, 2.86]}, "guest_off_its_site_Å": 0.12, "largest_move_of_a_host_atom_Å": 0.55, "the_cell's_moment_μB": 3, "moment_on_the_guest_μB": 0.15, "highest_filled_orbital": {"eV": 0.24, "percent_on_the_guest": 12}, "lowest_empty_orbital": {"eV": 0.45, "percent_on_the_guest": 7}}, "+1": {"is_settled": false, "nearest_atoms_Å": {"N": [2.29, 2.29, 2.35, 2.43, 2.83]}, "guest_off_its_site_Å": 0.16, "largest_move_of_a_host_atom_Å": 0.57, "the_cell's_moment_μB": 2, "moment_on_the_guest_μB": 0.11, "highest_filled_orbital": {"eV": 0.33, "percent_on_the_guest": 7}, "lowest_empty_orbital": {"eV": 0.67, "percent_on_the_guest": 9}}, "0": {"nearest_atoms_Å": {"N": [2.3, 2.3, 2.34, 2.44]}, "guest_off_its_site_Å": 0.16, "largest_move_of_a_host_atom_Å": 0.56, "percent_of_the_trapped_carrier_on_the_guest": 14}, "-1": {"nearest_atoms_Å": {"N": [2.31, 2.31, 2.36, 2.43]}, "guest_off_its_site_Å": 0.05, "largest_move_of_a_host_atom_Å": 0.52, "the_cell's_moment_μB": 0, "highest_filled_orbital": {"eV": 0.49, "percent_on_the_guest": 10}, "lowest_empty_orbital": {"eV": 5.08, "percent_on_the_guest": 6}}}}, "HSE06": {"moments_and_shares": "Hirshfeld's and Voronoi's, in our DFT code", "nearest_atoms_of_the_replaced_atom_Å": {"N": [1.88, 1.88, 1.93, 1.96]}, "by_charge": {"+3": {"is_settled": false, "nearest_atoms_Å": {"N": [2.2, 2.39, 2.54]}, "guest_off_its_site_Å": 0.78, "largest_move_of_a_host_atom_Å": 2.65, "the_cell's_moment_μB": 2, "moment_on_the_guest_μB": 0.07, "highest_filled_orbital": {"eV": 0.69, "percent_on_the_guest": 2}, "lowest_empty_orbital": {"eV": 3.17, "percent_on_the_guest": 10}}, "+1": {"is_settled": false, "nearest_atoms_Å": {"N": [2.28, 2.28, 2.34, 2.42, 2.83]}, "guest_off_its_site_Å": 0.17, "largest_move_of_a_host_atom_Å": 0.57, "the_cell's_moment_μB": 2, "moment_on_the_guest_μB": 0.13, "highest_filled_orbital": {"eV": 0.26, "percent_on_the_guest": 4}, "lowest_empty_orbital": {"eV": 1.56, "percent_on_the_guest": 5}}, "0": {"is_settled": false, "nearest_atoms_Å": {"N": [2.29, 2.29, 2.33, 2.43]}, "guest_off_its_site_Å": 0.15, "largest_move_of_a_host_atom_Å": 0.54, "the_cell's_moment_μB": 1, "moment_on_the_guest_μB": 0.07, "highest_filled_orbital": {"eV": 0.29, "percent_on_the_guest": 4}, "lowest_empty_orbital": {"eV": 1.79, "percent_on_the_guest": 7}}, "-1": {"is_settled": false, "nearest_atoms_Å": {"N": [2.3, 2.3, 2.35, 2.42]}, "guest_off_its_site_Å": 0.05, "largest_move_of_a_host_atom_Å": 0.51, "the_cell's_moment_μB": 0, "highest_filled_orbital": {"eV": 0.42, "percent_on_the_guest": 6}, "lowest_empty_orbital": {"eV": 5.97, "percent_on_the_guest": 5}}}}, "DD-RSH-CAM": {"moments_and_shares": "Hirshfeld's and Voronoi's, in our DFT code", "nearest_atoms_of_the_replaced_atom_Å": {"N": [1.87, 1.87, 1.94, 1.96]}, "by_charge": {"+3": {"is_settled": false, "nearest_atoms_Å": {"N": [2.2, 2.38, 2.54, 2.82]}, "guest_off_its_site_Å": 0.77, "largest_move_of_a_host_atom_Å": 2.67, "the_cell's_moment_μB": 2, "moment_on_the_guest_μB": 0.06, "highest_filled_orbital": {"eV": 0.55, "percent_on_the_guest": 2}, "lowest_empty_orbital": {"eV": 4.05, "percent_on_the_guest": 17}}, "+2": {"is_settled": false, "nearest_atoms_Å": {"N": [2.26, 2.31, 2.36, 2.8]}, "guest_off_its_site_Å": 0.14, "largest_move_of_a_host_atom_Å": 0.53, "the_cell's_moment_μB": 3, "moment_on_the_guest_μB": 0.21, "highest_filled_orbital": {"eV": 0.09, "percent_on_the_guest": 5}, "lowest_empty_orbital": {"eV": 2.56, "percent_on_the_guest": 7}}, "+1": {"is_settled": false, "nearest_atoms_Å": {"N": [2.28, 2.28, 2.34, 2.82]}, "guest_off_its_site_Å": 0.16, "largest_move_of_a_host_atom_Å": 0.56, "the_cell's_moment_μB": 2, "moment_on_the_guest_μB": 0.13, "highest_filled_orbital": {"eV": 0.24, "percent_on_the_guest": 4}, "lowest_empty_orbital": {"eV": 2.75, "percent_on_the_guest": 6}}, "0": {"is_settled": false, "nearest_atoms_Å": {"N": [2.29, 2.29, 2.34, 2.44]}, "guest_off_its_site_Å": 0.15, "largest_move_of_a_host_atom_Å": 0.55, "the_cell's_moment_μB": 1, "moment_on_the_guest_μB": 0.07, "highest_filled_orbital": {"eV": 0.24, "percent_on_the_guest": 4}, "lowest_empty_orbital": {"eV": 3.04, "percent_on_the_guest": 8}}, "-1": {"is_settled": false, "nearest_atoms_Å": {"N": [2.3, 2.3, 2.35, 2.43]}, "guest_off_its_site_Å": 0.05, "largest_move_of_a_host_atom_Å": 0.51, "the_cell's_moment_μB": 0, "highest_filled_orbital": {"eV": 0.4, "percent_on_the_guest": 6}, "lowest_empty_orbital": {"eV": 6.82, "percent_on_the_guest": 5}}}}}, "structure": {"host": {"relaxed_in": "r²SCAN", "relaxed_by": "our DFT code", "cell": {"a": 10.037, "b": 6.322, "c": 7.426, "beta": 132.42}, "sites": [["Sc", "2a", 0, 0, 0], ["Al", "2a", 0.0914, 0, 0.6677], ["Al", "2a", 0.5068, 0, 0.0055], ["Al", "2a", 0.5827, 0, 0.6645], ["Al", "4b", 0.2545, 0.253, 0.5017], ["Al", "4b", 0.3413, 0.2476, 0.1728], ["N", "2a", 0.2063, 0, 1.0004], ["N", "2a", 0.2828, 0, 0.6684], ["N", "2a", 0.7005, 0, 0.0034], ["N", "2a", 0.7621, 0, 0.6476], ["N", "4b", 0.0329, 0.2643, 0.1804], ["N", "4b", 0.4455, 0.2523, 0.5034]], "starting_structure": "an ordered model of a disordered alloy, made by putting other elements into a structure from the Materials Project or the Crystallography Open Database and relaxing it with the learned potential PET-OMat"}, "defect_in_r²SCAN": {"supercell_vectors_Å": [[-5.012, 6.322, 5.48], [5.012, 6.322, -5.48], [-5.026, 6.322, -5.484]], "the_16_nearest_atoms_from_the_guest_by_charge_Å": {"+2, not settled": [["N", -0.76, -1.76, 1.25], ["N", -0.76, 1.76, 1.26], ["N", -0.74, 0.0, -2.27], ["N", 2.42, 0.0, 0.09], ["N", -2.86, 0.0, 0.06], ["Al", 2.58, 0.0, -1.85], ["Al", -2.62, 0.0, -1.86], ["Sc", -0.07, 3.23, 0.09], ["Sc", -0.07, -3.23, 0.09], ["Al", -2.59, 1.64, 1.08], ["Al", -2.59, -1.64, 1.08], ["Al", -0.01, 1.69, -2.78], ["Al", -0.01, -1.69, -2.78], ["Al", 2.62, 1.66, 1.08], ["Al", 2.62, -1.66, 1.08], ["Al", 0.0, 1.64, 2.9]], "+1, not settled": [["N", -0.69, -1.76, 1.29], ["N", -0.69, 1.76, 1.29], ["N", -0.69, 0.0, -2.24], ["N", 2.42, 0.0, 0.14], ["N", -2.83, 0.0, 0.1], ["Al", -2.57, 0.0, -1.81], ["Al", 2.61, 0.0, -1.8], ["Al", -2.5, -1.63, 1.12], ["Al", -2.5, 1.63, 1.12], ["Al", 0.03, -1.69, -2.73], ["Al", 0.03, 1.7, -2.73], ["Sc", -0.02, -3.22, 0.15], ["Sc", -0.02, 3.22, 0.15], ["Al", 2.64, -1.65, 1.13], ["Al", 2.64, 1.66, 1.13], ["Al", 0.02, -1.61, 2.94]], "0": [["N", -0.73, 1.75, 1.28], ["N", -0.74, -1.75, 1.29], ["N", -0.74, 0.0, -2.22], ["N", 2.43, 0.0, 0.15], ["N", -2.93, 0.0, 0.11], ["Al", 2.62, 0.0, -1.74], ["Al", -2.64, 0.0, -1.77], ["Al", 0.01, -1.68, -2.72], ["Al", 0.01, 1.68, -2.72], ["Sc", -0.03, -3.2, 0.16], ["Sc", -0.03, 3.2, 0.16], ["Al", -2.55, 1.61, 1.11], ["Al", -2.55, -1.61, 1.11], ["Al", 2.63, -1.61, 1.1], ["Al", 2.63, 1.61, 1.1], ["Al", 0.0, -1.61, 2.93]], "-1": [["N", -0.81, -1.81, 1.19], ["N", -0.81, 1.81, 1.19], ["N", -0.74, 0.0, -2.24], ["N", 2.43, 0.0, 0.01], ["N", -2.98, 0.0, 0.0], ["Al", 2.55, 0.0, -1.88], ["Al", -2.56, 0.0, -1.9], ["Sc", -0.09, -3.2, 0.02], ["Sc", -0.09, 3.2, 0.02], ["Al", 2.61, -1.61, 0.97], ["Al", 2.61, 1.61, 0.97], ["Al", -2.61, -1.61, 0.99], ["Al", -2.61, 1.61, 0.99], ["Al", -0.07, 1.61, -2.82], ["Al", -0.07, -1.61, -2.82], ["Al", -0.05, -1.63, 2.82]]}}}, "notes": {"on all the methods": ["Charges from +3 to −1 were calculated, in a supercell of 64 atoms whose images lie 9.8 Å apart. There, at one mean-value k-point, away from Γ, VASP relaxed 116 defect structures with PBEsol, and then, with r²SCAN, the best at each charge that the defect held. A relaxation stops, often at its first step in the second functional, once it is predicted to gain under 4 meV more in the first or 8 meV in the second (16 after its first step), and that gain is counted. One that runs out of steps may have up to 50 meV left. The size correction (after Kumagai and Oba) uses a static permittivity of 8.4 to 10.1 by axis. Of the structures in PBEsol, 16 began from random distortions on the reported site, at charges of +2, +1, 0 and −1. Where PBEsol left other forms near the best there, the lowest few were relaxed in r²SCAN too. Last, four in PBEsol began from the best structure of a nearby charge. That stage found no clearly lower state that is counted. Each of three sites of Al had its own search through the charges. The numbers here are for the site Al2, on which the defect costs least in r²SCAN, to within 0.05 eV, at a charge of 0. Of the five sites that Al has, only three were calculated.", "The levels on the other sites are only for information, and are from r²SCAN's energies in the first supercell, counted from HSE06's valence-band top. On Al1 it costs 0.05 eV more in mid-gap, and has (+1/0) unsettled at 0.72 eV; (0/−1) at 1.53 eV. On Al4 it costs 0.69 eV more in mid-gap, and has (+3/+1) at 0.25 eV; (+1/0) unsettled at 0.85 eV; (0/−1) at 1.56 eV.", "Only the nearest neighbours are listed, so longer bonds may be left out.", "An element's sites are numbered in the order in which the structure lists them.", "Every value leaves out spin–orbit coupling, which in r²SCAN hardly changes the host's gap.", "The host was relaxed with its symmetry kept. On a coarser k-mesh that both codes took, VASP's gap with the supercell's PAW files differs from our DFT code's in HSE06 by −0.011 eV (−0.2%), and in DD-RSH-CAM by −0.051 eV (−0.8%). The conduction-band bottom is set by our DFT code's gap, so depths below it from VASP's cells would change by as much against VASP's own.", "DD-RSH-CAM's share of exact exchange comes from the electronic permittivity in r²SCAN, and wasn't made self-consistent. Fitted to the screening in the random-phase approximation on r²SCAN's bands, its inverse range is 1.42 Å⁻¹.", "The search can still miss a lower structure. In 91 settled defects of a random sample, twelve further random starting structures at each charge that they held lowered the least energy at some Fermi level by over 0.1 eV in 11, in r²SCAN's first supercell. The median of those falls was 0.4 eV (17% of the gap), and the largest 1.9 eV. Counting unstable charges too, 27 of 424 states fell by over 0.1 eV. This record's values include no such further random structures.", "To scale any error here, 0.1 eV is 1.9% of this crystal's gap in HSE06. The tests and other runs of ours that the methods' notes cite mostly used earlier builds of the programs."], "on r²SCAN": ["Aligned by the mean electrostatic potential, HSE06's valence-band top lies 0.62 eV below r²SCAN's, and its conduction-band bottom 0.05 eV above r²SCAN's, whose gap is 4.67 eV with the supercell's settings. Unless it is said below, a deep level stays put while those edges move, so its depth changes by that edge's shift.", "With r²SCAN, VASP also relaxed the states that are stable or nearly so in a larger supercell, of 128 atoms whose images lie 11.9 Å apart, and corrected them likewise. That changed their energies by −0.01 eV at +2, −0.06 eV at +1, −0.09 eV at 0, −0.11 eV at 0 with the hole trapped and −0.03 eV at −1. The results include those changes, while the structures and the relaxation that follows a capture are the first cell's. Any other charge takes the change of the nearest one that was repeated without a trapped carrier. Counting from the valence-band top, the first cell alone gave (+2/+1) at 0.45 eV; (+1/0) unsettled at 0.72 eV; (0/−1) at 1.52 eV. Not all of that is settled.", "At the level (0/−1) the hole is localised on a single N (one with 3 Al and 1 Sr neighbours). Its energy is taken from the orbital that it empties, in the distorted cell with that orbital filled, since r²SCAN would spread it out, and moves with the valence-band top from r²SCAN to HSE06.", "At a charge of −1, it has 4 N at 2.31 to 2.43 Å, where Al had 4 N at 1.87 to 1.95 Å. At a charge of +1, with two unpaired electrons and 55% of the atoms' spin on two N, it has 4 N at 2.29 to 2.43 Å, where Al had 4 N at 1.87 to 1.95 Å. At a charge of +2, with three unpaired electrons and 55% of the atoms' spin on four N, it has 4 N at 2.29 to 2.42 Å, where Al had 4 N at 1.87 to 1.95 Å. At a charge of 0 the defect has the localised hole. 60% of its orbital is on one N, with 14% on one Sr and 12% in all on two more N nearby. The first N's 3 bonds to Al, of 1.84 Å, lengthen by 0.08 Å, and its bond to Sr, of 2.36 Å, shortens by 0.02 Å.", "These energies put the crystal 84 meV per atom above its competing phases of other formulas, so it is taken as level with them, which narrows the chemical potentials' range or fixes them.", "At a charge of 0 the defect can capture an electron from the conduction-band bottom, which frees 3.74 eV. The atoms then move, by 1.7 amu^½ Å in mass-weighted distance, and give 0.69 eV to phonons, so the emission peaks at 3.05 eV. Of that relaxation, 0.24 eV is the correction for the cell's size, mostly for the ions' polarisation beyond it. The motion and its forces are only those within the cell. By the forces that set off that motion, the phonons' mean energy is 73 meV, and so the Huang–Rhys factor is 9.5. That makes the band 0.53 eV wide at half its height in the cold, and 0.56 eV at 300 K. The two states' parabolas cross 3.4 eV up, which is the classical barrier to capture without light. Any error in HSE06's gap passes into these energies. Stiff modes rule the phonons' mean energy, so the Huang–Rhys factor is a lower bound. In our tests of an earlier version of this method in GaN, emission peaks were 0.15 to 0.9 eV too low, or 4 to 26% of its gap.", "At a charge of +2, but for the move of the valence-band top to HSE06's, holes are bound hardly more deeply than in the perfect crystal, if at all, and may lie on the host. So that charge isn't counted. At a charge of +1, but for the move of the valence-band top to HSE06's, holes are bound hardly more deeply than in the perfect crystal, if at all, and may lie on the host. So that charge isn't counted. By this method a hole also traps itself in the perfect crystal, by 0.40 eV, so no more than the rest of its depth binds it to the defect. Whether a charge more positive than 0 is stable isn't known, since that turns on an energy that this method can't give.", "These numbers aren't settled, and are only for information. Counted from the valence-band top, the runs put the level (+2/+1) at 0.40 eV and the level (+1/0) at 0.67 eV.", "N₂ is taken as no richer than at 1000 K and 1 bar, and all else is at 0 K. With the Fermi level less than 0.27 eV below the conduction-band bottom its energy is below zero, so it would form until it had pushed the Fermi level back. No growth is in equilibrium with so unstable a crystal. ", "The supercell's shape and volume were held, and the strain around this Sr reaches its images, so the formation energies may be too high or too low.", "HSE06 often makes so wide a gap too narrow, by a few tenths of an eV or, in the widest, by over 2 eV, so levels may lie further from one edge or both than is given, and one just inside the true gap may be missed. The edges' error also passes into the formation energies of charged states, and of those with a shallow or localised carrier.", "The chemical potentials rest on energies at 0 K in r²SCAN, by our DFT code, of the elements, the host and any competing phases, each relaxed within its symmetry and searched for lower magnetic states in small cells. Those phases were picked from lists of known and predicted crystals by earlier calculations and learned potentials' estimates, so one may have been missed. Unmeasured cells that seem to be only the host with a little of the guest weren't counted.", "The potentials depend on a compound of which our lists have no measured structure. If it isn't really so stable, the defect would usually cost less."], "on HSE06": ["Our DFT code then relaxed the perfect cell and six of the defect's structures in HSE06, on the same lattice. The perfect cell's atoms moved by up to 0.01 Å, which gained 0.01 eV, and the defect's structures were given the same moves beforehand. The valence-band top and the gap of 5.35 eV are HSE06's by our DFT code for the crystal's own cell, whose atoms were relaxed likewise, but on a k-mesh and with its symmetry kept. That hardly changed the gap.", "The study in r²SCAN has these doubts. At a charge of +2, but for the move of the valence-band top to HSE06's, holes are bound hardly more deeply than in the perfect crystal, if at all, and may lie on the host. So that charge isn't counted. At a charge of +1, but for the move of the valence-band top to HSE06's, holes are bound hardly more deeply than in the perfect crystal, if at all, and may lie on the host. So that charge isn't counted. By this method a hole also traps itself in the perfect crystal, by 0.40 eV, so no more than the rest of its depth binds it to the defect. Whether a charge more positive than 0 is stable isn't known, since that turns on an energy that this method can't give. The hybrid started only from its structures, so a level beside a charge of +2 and +1 isn't settled here either.", "At each structure's end our DFT code searched for a lower electronic state, with the net spin free. The atoms were held in that search, so it can miss a state that is lower only once they have moved. For the states that count it found none more than 0.03 eV lower.", "With r²SCAN, VASP also relaxed the states that are stable or nearly so in a larger supercell, of 128 atoms whose images lie 11.9 Å apart, and corrected them likewise. That changed their energies by −0.01 eV at +2, −0.06 eV at +1, −0.11 eV at 0 and −0.03 eV at −1. HSE06 wasn't run in that cell, and its energies at those charges are given the same changes. Any other charge takes the change of the nearest one that was repeated without a trapped carrier. Where its own hole is spread and not trapped, that state takes the change of the one without it.", "As the Fermi level rises through the gap, the defect's charge seems to go from +3 to +1, then 0, then −1. (+3/+1) isn't settled, and came out 0.08 eV above the valence-band top and 5.27 eV below the conduction-band bottom. It takes more than one electron at once, but there the charge +2 lies 0.05 eV higher, so near that a negative U isn't shown. (+1/0) isn't settled, and came out 0.55 eV above the valence-band top and 4.80 eV below the conduction-band bottom. (0/−1) lies 1.29 eV above the valence-band top and 4.06 eV below the conduction-band bottom.", "Counting from the valence-band top, the study from r²SCAN's energies, in the same gap, has (+2/+1) at 0.40 eV; (+1/0) unsettled at 0.67 eV; (0/−1) at 1.60 eV. That study's energy at a charge of 0 isn't plain r²SCAN's, whose self-interaction tends to spread a carrier. The trapped hole's energy is taken from its orbital, as calculated in the same structure without that carrier. Not all of that study's levels are settled.", "At a charge of −1, it has 4 N at 2.30 to 2.42 Å, where Al had 4 N at 1.88 to 1.95 Å. At a charge of 0, with one unpaired electron and 65% of the atoms' spin on one N, it has 4 N at 2.29 to 2.43 Å, where Al had 4 N at 1.88 to 1.95 Å. At a charge of +1, with two unpaired electrons and 62% of the atoms' spin on two N, it has 4 N at 2.28 to 2.42 Å, where Al had 4 N at 1.88 to 1.95 Å.", "The defect's own relaxation in HSE06 gained 0.07 eV at +3, 0.03 eV at +2, 0.02 eV at +1, 0.01 eV at 0 and 0.01 eV at −1. With self-interaction taken out, the study in r²SCAN traps a hole 1.60 eV from the valence-band top, at a charge of 0. Methods can differ by half an eV or more on such a carrier, even on one structure.", "At a charge of 0 the defect can capture an electron from the conduction-band bottom, which frees 4.06 eV. The atoms then move, by 1.7 amu^½ Å in mass-weighted distance, and give 0.73 eV to phonons, so the emission peaks at 3.32 eV. Of that relaxation, 0.21 eV is the correction for the cell's size, mostly for the ions' polarisation beyond it. The motion and its forces are only those within the cell. By the forces that set off that motion, the phonons' mean energy is 73 meV, and so the Huang–Rhys factor is 10. That makes the band 0.55 eV wide at half its height in the cold, and 0.58 eV at 300 K. The two states' parabolas cross 3.8 eV up, which is the classical barrier to capture without light. Any error in HSE06's gap passes into these energies. Stiff modes rule the phonons' mean energy, so the Huang–Rhys factor is a lower bound. This hybrid's light, as it's calculated here, wasn't checked against measurement.", "That near the valence-band top, and at so high a charge, (+3/+1) may not lie in the gap at all, given the error of the correction for the cell's size.", "HSE06 often makes so wide a gap too narrow, by a few tenths of an eV or, in the widest, by over 2 eV, so levels may lie further from one edge or both than is given, and one just inside the true gap may be missed.", "The search can miss holes that are trapped on separate anions, and the hybrid was given a further start for them only where its notes say so, on one choice of atoms. So a state with several holes may lie lower than any here, by some tenths of an eV or more, which would move or add levels on the valence band's side."], "on DD-RSH-CAM": ["Our DFT code then relaxed the perfect cell and six of the defect's structures in DD-RSH-CAM, on the same lattice. The perfect cell's atoms moved by up to 0.01 Å, which gained 0.01 eV, and the defect's structures were given the same moves beforehand. The valence-band top and the gap of 6.00 eV are DD-RSH-CAM's by our DFT code for the crystal's own cell, whose atoms were relaxed likewise, but on a k-mesh and with its symmetry kept. That hardly changed the gap. DD-RSH-CAM's share of exact exchange falls from 100% at short range to 22% at long range, which is the inverse of the crystal's electronic permittivity, and is half way between at 0.3 Å.", "The study in r²SCAN has these doubts. At a charge of +2, but for the move of the valence-band top to HSE06's, holes are bound hardly more deeply than in the perfect crystal, if at all, and may lie on the host. So that charge isn't counted. At a charge of +1, but for the move of the valence-band top to HSE06's, holes are bound hardly more deeply than in the perfect crystal, if at all, and may lie on the host. So that charge isn't counted. By this method a hole also traps itself in the perfect crystal, by 0.40 eV, so no more than the rest of its depth binds it to the defect. Whether a charge more positive than 0 is stable isn't known, since that turns on an energy that this method can't give. The hybrid started only from its structures, so a level beside a charge of +2 and +1 isn't settled here either.", "At each structure's end our DFT code searched for a lower electronic state, with the net spin free. The atoms were held in that search, so it can miss a state that is lower only once they have moved. For the states that count it found none more than 0.03 eV lower.", "With r²SCAN, VASP also relaxed the states that are stable or nearly so in a larger supercell, of 128 atoms whose images lie 11.9 Å apart, and corrected them likewise. That changed their energies by −0.01 eV at +2, −0.06 eV at +1, −0.11 eV at 0 and −0.03 eV at −1. DD-RSH-CAM wasn't run in that cell, and its energies at those charges are given the same changes. Any other charge takes the change of the nearest one that was repeated without a trapped carrier. Where its own hole is spread and not trapped, that state takes the change of the one without it.", "As the Fermi level rises through the gap, the defect's charge seems to go from +3 to +2, then +1, then 0, then −1. (+3/+2) isn't settled, and came out 0.42 eV above the valence-band top and 5.58 eV below the conduction-band bottom. (+2/+1) isn't settled, and came out 0.76 eV above the valence-band top and 5.24 eV below the conduction-band bottom. (+1/0) isn't settled, and came out 1.11 eV above the valence-band top and 4.89 eV below the conduction-band bottom. (0/−1) lies 1.90 eV above the valence-band top and 4.10 eV below the conduction-band bottom.", "Counting from the valence-band top, the study from r²SCAN's energies, in HSE06's gap of 5.3 eV, has (+2/+1) at 0.40 eV; (+1/0) unsettled at 0.67 eV; (0/−1) at 1.60 eV. That puts (+2/+1) 4.95 eV and (0/−1) 3.74 eV below HSE06's conduction-band bottom. That study's energy at a charge of 0 isn't plain r²SCAN's, whose self-interaction tends to spread a carrier. The trapped hole's energy is taken from its orbital, as calculated in the same structure without that carrier. Not all of that study's levels are settled.", "At a charge of −1, it has 4 N at 2.30 to 2.43 Å, where Al had 4 N at 1.87 to 1.96 Å. At a charge of 0, with one unpaired electron and 69% of the atoms' spin on one N, it has 4 N at 2.29 to 2.44 Å, where Al had 4 N at 1.87 to 1.96 Å. At a charge of +3, with two unpaired electrons and 76% of the atoms' spin on two N, it has 3 N at 2.20 to 2.54 Å, where Al had 4 N at 1.87 to 1.96 Å (of which 1 N is now 2.82 Å away), and lies 0.8 Å off the site, and one N atom has moved 2.7 Å off its site, and two N have formed a bond of 1.25 Å.", "The defect's own relaxation in DD-RSH-CAM gained 0.10 eV at +3, 0.37 eV at +2, 0.05 eV at +1, 0.01 eV at 0 and 0.01 eV at −1. With self-interaction taken out, the study in r²SCAN traps a hole 1.60 eV from the valence-band top, at a charge of 0. Methods can differ by half an eV or more on such a carrier, even on one structure.", "At a charge of 0 the defect can capture an electron from the conduction-band bottom, which frees 4.10 eV. The atoms then move, by 1.7 amu^½ Å in mass-weighted distance, and give 0.82 eV to phonons, so the emission peaks at 3.28 eV. Of that relaxation, 0.21 eV is the correction for the cell's size, mostly for the ions' polarisation beyond it. The motion and its forces are only those within the cell. By the forces that set off that motion, the phonons' mean energy is 73 meV, and so the Huang–Rhys factor is 11. That makes the band 0.57 eV wide at half its height in the cold, and 0.61 eV at 300 K. The two states' parabolas cross 3.3 eV up, which is the classical barrier to capture without light. Any error in DD-RSH-CAM's gap passes into these energies. Stiff modes rule the phonons' mean energy, so the Huang–Rhys factor is a lower bound. This hybrid's light, as it's calculated here, wasn't checked against measurement.", "The search can miss holes that are trapped on separate anions, and the hybrid was given a further start for them only where its notes say so, on one choice of atoms. So a state with several holes may lie lower than any here, by some tenths of an eV or more, which would move or add levels on the valence band's side."]}, "run_times": ["HSE06 single point, with a search for lower states, in our DFT code, 2 runs (64 atoms): 54 to 113 s each on 8 vCPUs (AMD EPYC).", "HSE06 relaxation, with a search for lower states, in our DFT code, 7 runs (64 atoms): 65 to 792 s each on 8 vCPUs (AMD EPYC, Intel Xeon).", "HSE06 band edges of the host in our DFT code (16 atoms): 15 s on 16 vCPUs (AMD EPYC).", "HSE06 relaxation of the host's own cell in our DFT code (16 atoms): 73 s on 8 vCPUs (Intel Xeon).", "HSE06 band edges of the host in our DFT code (16 atoms): 43 s on 8 vCPUs (AMD EPYC).", "DD-RSH-CAM single point, with a search for lower states, in our DFT code, 2 runs (64 atoms): 139 to 198 s each on 8 vCPUs (AMD EPYC, Intel Xeon).", "DD-RSH-CAM relaxation, with a search for lower states, in our DFT code, 7 runs (64 atoms): 95 to 1,864 s each on 8 vCPUs (AMD EPYC, Intel Xeon).", "DD-RSH-CAM band edges of the host in our DFT code (16 atoms): 23 s on 16 vCPUs (AMD EPYC).", "DD-RSH-CAM relaxation of the host's own cell in our DFT code (16 atoms): 127 s on 8 vCPUs (Intel Xeon).", "DD-RSH-CAM band edges of the host in our DFT code (16 atoms): 192 s on 8 vCPUs (Intel Xeon).", "HSE06 single point of a reference in our DFT code, 2 runs (1 atoms): 12 to 29 s each on 8 vCPUs (AMD EPYC).", "r²SCAN single point, with a search for lower states, in our DFT code, 5 runs (64 atoms): 20 to 89 s each on 8 vCPUs (AMD EPYC, Intel Xeon).", "r²SCAN single point of a reference in our DFT code, 2 runs (1 atoms): 3 to 7 s each on 8 vCPUs (AMD EPYC)."]}